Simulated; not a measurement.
{"formula": "Zr2TiNi2Pd2As4", "space_group": "Pm", "property": "plasma frequency and Fermi velocity", "method": {"name": "r²SCAN", "program": "The DFT code and BoltzTraP2 26.3.1", "known_error": "In our tests on 28 metals, its plasma frequencies missed the measured ones by 13% in the median and were mostly too high, most of all in the magnets Fe and FeSn, at 1.7 and 2.6 times the measured."}, "notes": ["BoltzTraP2 interpolated the bands from 819 irreducible k-points. The sums over the Fermi surface are at 300 K, without spin–orbit coupling. The plasma frequency is Drude's, unscreened. All electrons are taken to have one mean free path λ, which isn't calculated. Correlations that make electrons heavier are left out."], "caution": "Some of these results are doubtful; see the notes after them.", "values": {"plasma_frequency_eV": 0.91, "rms_fermi_velocity_1e5_m_per_s": 2.15, "resistivity_times_mean_free_path_1e-16_ohm_m2": 134, "lowest_plasma_frequency_eV": 0.63, "highest_plasma_frequency_eV": 1.13, "resistivity_times_mean_free_path_along_best_axis_1e-16_ohm_m2": 85.2, "resistivity_times_mean_free_path_along_worst_axis_1e-16_ohm_m2": 252}, "structure": {"cell": {"a": 6.446, "b": 3.815, "c": 7.446, "beta": 90.7}, "sites": [["Zr", "1a", 0, 0, 0], ["Zr", "1b", 0.0748, 0.5, 0.3774], ["Ti", "1a", 0.5127, 0, 0.8708], ["Ni", "1a", 0.9057, 0, 0.6278], ["Ni", "1b", 0.697, 0.5, 0.1229], ["Pd", "1a", 0.4059, 0, 0.2551], ["Pd", "1b", 0.1669, 0.5, 0.7463], ["As", "1a", 0.3189, 0, 0.5749], ["As", "1a", 0.7849, 0, 0.3178], ["As", "1b", 0.3116, 0.5, 0.0574], ["As", "1b", 0.7684, 0.5, 0.7935]], "relaxed_in": "r²SCAN", "starting_structure": "a calculated one from the Open Quantum Materials Database"}, "ground_state": {"method": "r²SCAN", "program": "dft", "energy_above_hull_meV_per_atom": 50, "magnetic_order": "none"}, "notes_on_the_results": {"notes": ["The plasma frequency is 1.13 eV along b, 0.89 at 15° from [101] and 0.63 at 23° from [10−1], with a root mean square of 0.91. On their own k-mesh, these sums have 0.11 states per eV and atom at the Fermi level.", "The resistivity times λ is 85.2 × 10⁻¹⁶ Ω m² along b, 151 at 14° from [101] and 252 at 22° from [10−1], with a harmonic mean of 134.", "In this method it has few carriers, whose number rests on a slight overlap of the bands, so these figures are only rough."]}, "run_times": {"this_property": ["r²SCAN single point with band energies, 5 runs (11 atoms, 240 k-points): from 24 s (bands at 110 k-points) to 86 s (bands at 819 k-points) on 16 vCPUs (Intel Xeon), summing to 3.9 min.", "BoltzTraP2, band interpolation and Boltzmann transport, 3 runs (11 atoms, 5 bands): from 3 s (110 irreducible k-points) to 4 s (819 irreducible k-points) on 4 vCPUs (AMD EPYC), summing to 10 s.", "Together these used 63 vCPU-minutes."]}}